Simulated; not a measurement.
{"formula": "Cu2GeS3", "space_group": "Cc", "property": "sound speeds, the Debye temperature, and rough estimates of the thermal conductivity", "method": {"name": "Christoffel's equation for sound, starting from the crystal as relaxed in MS2", "program": "VASP 6.6.1", "run_in": "MS2", "by_quantity": ["Debye temperature, longitudinal speed of sound, transverse speed of sound: MS2, from the elastic constants"], "in_general": "The elastic constants, from strained cells in the ground state's own method, give the speeds and the Debye temperature. Cahill's model gives the conductivity of a glass, and Slack's formula a rough one for the crystal, with no scattering calculated and the anharmonicity guessed from Poisson's ratio. In our test on 51 measured crystals, with r²SCAN's elastic constants, Slack's was typically off by a factor of 2.6, either way. The ground state's own program gives the stresses. Our own scripts fit the elastic constants to them, and apply the published formulas."}, "structure": {"cell": {"a": 6.412, "b": 11.209, "c": 6.437, "beta": 108.95}, "sites": [["Cu", "4a", 0, 0.0851, 0], ["Cu", "4a", 0.0051, 0.254, 0.5002], ["Ge", "4a", 0.0225, 0.4127, 0.0207], ["S", "4a", 0.3818, 0.0809, 0.1363], ["S", "4a", 0.3825, 0.2468, 0.6269], ["S", "4a", 0.386, 0.4149, 0.1244]], "relaxed_in": "MS2", "starting_structure": "a calculated one from the Materials Project"}, "values": {"longitudinal_sound_speed_of_a_polycrystal_in_km/s": 5.31, "shear_sound_speed_of_a_polycrystal_in_km/s": 2.77, "Debye_mean_of_the_sound_speeds_in_km/s": 3.07, "highest_sound_speed_in_any_direction_in_km/s": 5.73, "lowest_sound_speed_in_any_direction_in_km/s": 2.19, "acoustic_impedance_of_a_polycrystal_in_MRayl": 23.9, "Debye_temperature_from_the_elastic_constants_in_K": 347, "least_lattice_thermal_conductivity_at_300_K_by_Cahill's_model_in_W/(m_K)": 0.79, "lattice_thermal_conductivity_at_300_K_by_Slack's_formula_in_W/(m_K)": 3.1}, "notes_on_the_results": {"notes": ["Sound, from the elastic constants by VASP's MS2: in a polycrystal 5.31 km/s lengthwise and 2.77 in shear, from a bulk modulus of 80.7 GPa, a shear modulus of 34.5 GPa and a density of 4.49 g/cm³. Its acoustic impedance is 23.9 MRayl.", "The three waves' speeds in km/s are 5.60, 2.94 and 2.50 along a; 5.63, 3.20 and 2.19 along b; 5.37, 2.86 and 2.50 along c. Over all directions they range from 2.19 to 5.73.", "Debye temperature: 347 K, from a mean speed of 3.07 km/s, which is over the single crystal's directions and weights the slowest waves most.", "Cahill's model gives 0.79 W/(m K) at 300 K for the conductivity that its lattice would have as a glass, which is roughly the least that it could have.", "Slack's formula gives 3.1 W/(m K) at 300 K, for 12 atoms in the primitive cell and a Grüneisen parameter of 1.86, which is only guessed from Poisson's ratio, 0.31. No scattering of phonons was calculated."]}, "run_times": {"this_calculation": ["The learned potential PET-OMat, finite-difference Hessian to precondition DFT's relaxation, 8 runs (12 atoms): 11 to 13 s each on 4 vCPUs (AMD EPYC), summing to 96 s.", "VASP, MS2 relaxation in a fixed cell for the elastic constants, 8 runs (12 atoms, 9×9×9 k-mesh, 3 steps): 19 min to 2.1 h each on 32 vCPUs, summing to 5.8 h.", "Together these used 187 vCPU-hours."]}}